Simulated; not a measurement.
{"formula": "CaCuPuS3", "space_group": "Cmcm", "property": "Bader charges", "method": {"name": "r²SCAN, with Bader's analysis of the density", "program": "our DFT code", "known_error": "In our tests on over 100 crystals, our DFT code's and VASP's mean charges of an element differed by 0.01 e in the median, and by about 0.3 e at most, in perchlorates, where our DFT code's match a calculation with all the electrons."}, "notes": ["A Bader charge is not an oxidation state: in a salt it's usually smaller, and in an alloy it also counts how the atoms share the space.", "Our own script averages the atoms' charges, and gives any maximum of the density on a bond between two like atoms of a non-metal or metalloid to those atoms.", "The values leave out spin–orbit coupling.", "The remaining notes are on the crystal's structure and ground state.", "A partly filled 5f shell has several states in r²SCAN, and a calculation can end in one that is up to 0.1 eV per atom above the lowest, with another gap and another ranking of the magnetic orders.", "r²SCAN puts the filled 5f levels of plutonium too high and the empty ones too low, so the real gap may be much wider than r²SCAN's.", "r²SCAN can choose the wrong magnetic order, or give one to a crystal that really has none."], "caution": "The crystal's structure or ground state is in some doubt; see the notes after the results.", "values": {"mean_charges_e": {"Ca": 1.55, "Cu": 0.39, "Pu": 1.76, "S": -1.24}, "mean_basin_volumes_Å3": {"Ca": 14.1, "Cu": 13.1, "Pu": 19.8, "S": 27.3}}, "structure": {"cell": {"a": 3.885, "b": 12.551, "c": 10.568}, "sites": [["Ca", "4c", 0, 0.2457, 0.25], ["Cu", "4c", 0, 0.5236, 0.25], ["Pu", "4a", 0, 0, 0], ["S", "4c", 0, 0.9149, 0.25], ["S", "8f", 0, 0.3584, 0.5826]], "relaxed_in": "r²SCAN", "starting_structure": "a calculated one from the Alexandria database"}, "ground_state": {"method": "r²SCAN", "program": "our DFT code", "energy_above_hull_meV_per_atom": 32, "magnetic_order": "ferromagnetic", "kind_of_order_is_decided_in_this_method": false}, "notes_on_the_results": {"notes": ["The remaining notes are on the crystal's structure and ground state.", "The ground state's moments on plutonium are the spins alone, without the orbital moments that spin–orbit coupling brings. The real moments on plutonium, and their order, may be quite different, or they may vanish.", "The magnetic order is undecided, since the lowest states are too close to rank with confidence."]}, "run_times": {"this_property": ["Our DFT code, r²SCAN single point with Bader charges (12 atoms, 180 k-points, spin-polarised): 6.7 min on 16 vCPUs (Intel Xeon)."]}}